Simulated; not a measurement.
{"formula": "CsReO4", "space_group": "Pnma", "property": "electronic permittivity and Born charges", "method": {"name": "HSE06 perturbation theory, with the ions held, on the structure from r²SCAN", "program": "dft", "known_error": "In our tests of HSE06 on 19 crystals without moments, the electronic permittivity was typically 2% from the measured one, and at worst 35% too low."}, "notes": ["The indices and the reflectance, at normal incidence, hold well below the gap and above the vibrations, and the polarisability is by Clausius and Mossotti's relation. A single permittivity is a mean over directions, and the single index and the reflectance follow from the mean electronic permittivity. The principal indices are listed lowest first, and the birefringence is their spread.", "Tensors have x along a and y in the plane of a and b, and a Born tensor is that of the atom at its site's listed position, with a row for each direction of the field. An element's sites are numbered in the structure's order.", "The structure's stability wasn't tested in HSE06.", "The values leave out spin–orbit coupling.", "The remaining notes are on the crystal's structure and ground state.", "The gap in r²SCAN is typically 20 to 30% too narrow, by our tests."], "structure": {"cell": {"a": 5.719, "b": 6.04, "c": 14.295}, "sites": [["Cs", "4c", 0.0267, 0.25, 0.1286], ["Re", "4c", 0.4543, 0.25, 0.882], ["O", "4c", 0.1266, 0.25, 0.5187], ["O", "4c", 0.1615, 0.25, 0.9136], ["O", "8d", 0.0134, 0.0163, 0.6836]], "relaxed_in": "r²SCAN", "starting_structure": "a calculated one from the Materials Project"}, "values": {"electronic_permittivity": 2.56, "refractive_index": 1.6, "principal_refractive_indices": [1.597, 1.598, 1.607], "birefringence": 0.01, "reflectance_below_the_gap": 0.053, "electronic_polarisability_Å3_per_formula_unit": 10.1, "electronic_permittivity_tensor": [[2.55, 0, 0], [0, 2.58, 0], [0, 0, 2.55]], "born_charges_e": [{"site": "Cs", "mean": 1.45, "tensor": [[1.43, 0, 0.05], [0, 1.46, 0], [0.06, 0, 1.46]]}, {"site": "Re", "mean": 3.31, "tensor": [[3.28, 0, -0.02], [0, 3.33, 0], [-0.03, 0, 3.33]]}, {"site": "O1", "mean": -1.15, "tensor": [[-1.13, 0, 0.85], [0, -0.6, 0], [0.85, 0, -1.73]]}, {"site": "O2", "mean": -1.22, "tensor": [[-2.24, 0, 0.51], [0, -0.66, 0], [0.42, 0, -0.75]]}, {"site": "O3", "mean": -1.2, "tensor": [[-0.67, 0.32, -0.18], [0.33, -1.77, 0.82], [-0.19, 0.78, -1.15]]}]}, "ground_state": {"method": "r²SCAN", "program": "dft", "energy_above_hull_meV_per_atom": 0, "magnetic_order": "none"}, "run_times": {"this_property": ["HSE06 single point (24 atoms, 9 k-points): 29 s on 16 vCPUs (Intel Xeon).", "HSE06 DFPT permittivity and Born charges with their ground state (24 atoms, 9 k-points, further k-points of its own for the field's response): 82 s on 32 vCPUs (Intel Xeon).", "Together these used 51 vCPU-minutes."]}}